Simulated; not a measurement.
{"formula": "C36H26S4", "space_group": "P-1", "property": "band gap", "method": {"name": "HSE06, without phonons or spin–orbit coupling, but for the values that name the coupling", "program": "dft", "known_error": ""}, "notes": ["Coordinates of k are in the reciprocal axes of the conventional cell."], "values": {"band_gap_eV": 1.33, "gap_type": "direct", "valence_top_at": "zone-boundary point k = (0, 0.5, −0.5)", "conduction_bottom_at": "zone-boundary point k = (0, 0.5, −0.5)", "least_direct_gap_eV": 1.33, "band_gap_with_spin_orbit_eV": 1.33}, "structure": {"cell": {"a": 7.269, "b": 8.911, "c": 11.006, "alpha": 101.33, "beta": 95.06, "gamma": 108.63}, "sites": [["C", "2i", -0.0008, 0.2386, 0.0149], ["C", "2i", 0.0699, 0.4733, 0.713], ["C", "2i", 0.0859, 0.619, 0.385], ["C", "2i", 0.0935, 0.1583, 0.2131], ["C", "2i", 0.1301, 0.1836, 0.0952], ["C", "2i", 0.2227, 0.1166, 0.2899], ["C", "2i", 0.2328, 0.5592, 0.4249], ["C", "2i", 0.2403, 0.4586, 0.7681], ["C", "2i", 0.2961, 0.1582, 0.0535], ["C", "2i", 0.33, 0.3398, 0.7535], ["C", "2i", 0.3409, 0.8113, 0.5704], ["C", "2i", 0.3688, 0.6615, 0.5262], ["C", "2i", 0.391, 0.0957, 0.2493], ["C", "2i", 0.4294, 0.7724, 0.1992], ["C", "2i", 0.4238, 0.1146, 0.129], ["C", "2i", 0.4373, 0.0921, 0.7107], ["C", "2i", 0.4579, 0.9392, 0.6712], ["C", "2i", 0.4875, 0.6383, 0.1765], ["H", "2i", 0.0188, 0.8224, 0.0839], ["H", "2i", 0.0385, 0.8296, 0.7536], ["H", "2i", 0.0618, 0.3701, 0.0224], ["H", "2i", 0.0541, 0.5893, 0.7526], ["H", "2i", 0.1459, 0.7864, 0.9572], ["H", "2i", 0.1922, 0.1004, 0.382], ["H", "2i", 0.2316, 0.44, 0.3782], ["H", "2i", 0.2928, 0.7761, 0.1549], ["H", "2i", 0.3295, 0.5663, 0.8402], ["H", "2i", 0.3255, 0.1731, 0.9609], ["H", "2i", 0.4038, 0.5234, 0.1108], ["H", "2i", 0.4471, 0.9036, 0.9045], ["H", "2i", 0.4878, 0.6324, 0.57], ["S", "2i", 0.1314, 0.8125, 0.4796], ["S", "2i", 0.2388, 0.1445, 0.6553]], "relaxed_in": "r²SCAN+rVV10", "starting_structure": "a measured one from the Crystallography Open Database"}, "ground_state": {"method": "r²SCAN+rVV10", "program": "dft", "energy_above_hull_meV_per_atom": 181, "band_gap_eV": 1.1, "magnetic_order": "none"}, "notes_on_the_results": {"notes": ["The conduction bands are as low at the zone-boundary point k = (0, 0.5, 0), to within 0.01 eV.", "Spin–orbit coupling doesn't change the gap in r²SCAN on this structure, and so is taken not to change HSE06's."]}, "run_times": {"this_property": ["HSE06 single point with band energies (66 atoms, 18 k-points, bands at 6 k-points): 71 s on 32 vCPUs (Intel Xeon).", "r²SCAN single point, 2 runs (66 atoms): 15 s (18 k-points) and 43 s (60 k-points) on 16 vCPUs (Intel Xeon).", "r²SCAN single point with band energies, 2 runs (66 atoms, 18 k-points): 23 s (bands at 22 k-points) and 49 s (bands at 77 k-points) on 16 vCPUs (Intel Xeon).", "r²SCAN+SOC single point with band energies (66 atoms, 18 k-points, with a search for the band edges over many further k-points): 19 s on 16 vCPUs (AMD EPYC).", "Together these used 78 vCPU-minutes.", "Of these, the runs added for a study of the band edges with spin–orbit coupling (methods run: r²SCAN, r²SCAN+SOC) used 40 vCPU-minutes.", "A calculation may also rest on runs that weren't added for it."]}}